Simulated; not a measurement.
{"material": "amorphous SiO₂/largely crystalline HfO₂ with an oxide layer of 75% Sn and 25% W", "family": "dipole layers between amorphous silica and largely crystalline hafnia", "design": {"dopant": "Sn", "codopant": "W", "share": 25}, "added_cations_1e14_per_cm2": {"Sn": 5.44, "W": 1.81}, "method": "Learned potentials made this structure. NEP89 quenched the two films, and PET-MAD relaxed them, and then, with every mass set to 25 u, melted the middle of the stack at 5000 K, held it at 3200 K for 4.5 ps, cooled it to 1400 K in 9 ps and then to 100 K, and relaxed it. r²SCAN at 500 eV (PAW, Γ point, dipole correction) then relaxed it for up to 12 steps, towards 0.12 eV/Å. Atoms tagged 0 stayed where the potentials put them, and those tagged 2 moved as one body. The undoped stacks' and crystalline oxides' values were calculated beforehand in the DFT code, with the same PAW files. A threshold shift is the vacuum step of a blank, which is the same stack with a layer of HfO₂, less this stack's.", "check_against_measurements": "This method missed its check: for six elements, differences between mean shifts were 0.32 V off, where 0.25 was allowed and predicting no change gives 0.44. That supports a large change's direction, and not its size. The other quantities are unchecked. No measured shift was compared for Sn. No measured shift was compared for W.", "limits": "There is no silicon channel, gate metal or fixed charge, and the layer was put at the interface by hand. The potentials have no explicit long-range electrostatics. PET-MAD's energies favour large dipoles more than r²SCAN's do, so it probably exaggerates differences between layers. The slab's free faces can set its gap. The melt's height is fixed by an assumed volume for each oxide, which the added thickness mostly repeats.", "note": "This is one small glass. Its step scatters from glass to glass by 0.6 to 1.2 V, depending on the layer, so only the mean of many is a prediction. A state's shares are as the DFT code divides it among the atoms, and another division would give other shares.", "zero_of_the_shifts": "The blank only adds HfO₂ to HfO₂, which should shift nothing, yet its vacuum step lies 0.26 ± 0.05 V from that of the stack with no layer, for an unknown cause. So the zero of these shifts is unsure by about that much, and those from the blank were mostly more negative than the measured ones. This layer's mean shift is negative from the blank and positive from the stack with no layer, so the calculation doesn't show which way it moves a threshold.", "threshold_shift_of_all_cells_V": {"mean": -0.111, "standard_error": 0.076, "cells": 116, "mean_from_the_stack_with_no_layer": 0.153}, "r2SCAN": {"vacuum_step_hafnia_less_silica_eV": -2.564, "slab_gap_eV": 2.972, "highest_filled_state_shares": {"Si": 0.0, "O": 0.96, "Hf": 0.01, "Sn": 0.02, "W": 0.01}, "lowest_empty_state_shares": {"Si": 0.0, "O": 0.53, "Hf": 0.09, "Sn": 0.23, "W": 0.15}, "threshold_shift_V": 1.603, "largest_force_left_eV_per_angstrom": 0.094, "dopants": {"Sn": {"effective_coordination_number": 5.03, "oxygen_bond_angstrom": 2.03, "share_of_its_oxygens_on_Si": 0.19, "share_of_its_oxygens_on_Hf": 0.67}, "W": {"effective_coordination_number": 4.24, "oxygen_bond_angstrom": 1.812, "share_of_its_oxygens_on_Si": 0.0, "share_of_its_oxygens_on_Hf": 0.33}}, "Si_O_Si_bridges": 43, "oxygens_on_one_Si": 10, "O_O_bonds": 0}, "structure_from_the_learned_potentials": {"cell_angstrom": [10.5, 10.5, 30.0], "elements": "Si O Si O O Si Si O Si O O O O Si O Si O O O O Si O Si O O Si Si Si O O O O Si O O Si O O O Si O O O Si O Si O O O O O O O Si Si O O O O O O O Si Si Si O Si O O Si O O Hf Hf Hf Hf Hf O O O Hf Hf O Hf Hf O O O O O O Hf O O O O O O Hf Hf O Hf O O O O O O Hf O O O Hf O Hf O Hf Hf O O O O O Hf O Hf O O O O O Hf Hf O Hf Hf O O O O O O O O O O O O O O O Sn O O O O O O O Sn O Sn Sn W O O Sn W Sn O", "tags": "11110010100100000000010111100001010100101010001010110011000111111111001122212222211122112112121211111212111212122212112122121212122112212111212211111111111111111111111111", "positions_angstrom": [[7.169, 4.764, 9.205], [4.847, 2.446, 11.988], [0.895, 1.996, 11.122], [10.192, 1.274, 11.912], [0.617, 8.298, 5.85], [5.634, 7.336, 8.531], [5.392, 3.936, 11.618], [6.863, 6.361, 8.981], [9.353, 10.462, 11.426], [8.092, 10.269, 7.927], [0.619, 5.64, 5.986], [4.917, 8.168, 9.742], [3.835, 1.949, 5.36], [0.667, 4.243, 6.816], [4.625, 6.351, 7.705], [8.202, 0.136, 6.332], [4.425, 3.103, 7.602], [7.179, 9.641, 5.52], [0.771, 4.534, 8.415], [8.822, 2.155, 8.561], [4.677, 1.736, 8.44], [5.98, 4.063, 10.08], [8.435, 2.931, 7.194], [2.434, 9.297, 9.824], [9.439, 5.022, 12.488], [3.041, 6.098, 11.558], [3.799, 1.399, 11.32], [1.352, 7.004, 6.446], [7.817, 1.752, 6.209], [5.42, 7.312, 5.359], [9.778, 3.491, 6.494], [10.348, 9.565, 10.466], [3.579, 0.453, 6.003], [7.245, 7.534, 12.554], [2.006, 3.444, 6.384], [3.763, 8.878, 10.665], [9.753, 10.49, 5.852], [1.272, 7.04, 8.08], [3.399, 7.687, 11.703], [5.799, 8.831, 5.925], [4.182, 10.296, 11.42], [2.869, 7.014, 5.898], [2.324, 1.791, 11.893], [7.788, 0.97, 8.975], [6.238, 1.427, 8.764], [0.658, 9.84, 6.348], [8.494, 4.552, 10.104], [2.009, 0.063, 5.793], [0.028, 6.09, 10.313], [0.725, 9.852, 7.957], [8.096, 0.468, 10.483], [7.376, 7.534, 17.068], [3.978, 0.544, 7.581], [3.627, 3.347, 6.206], [2.077, 5.945, 14.273], [1.116, 1.199, 9.711], [5.976, 8.555, 7.518], [4.214, 4.76, 5.607], [7.401, 4.099, 7.717], [1.904, 5.724, 12.65], [8.985, 9.691, 12.755], [3.822, 1.836, 9.774], [9.864, 4.752, 10.968], [1.188, 5.896, 9.214], [1.581, 1.003, 16.047], [4.317, 5.13, 11.776], [1.05, 10.082, 9.501], [5.111, 2.258, 15.609], [4.566, 9.791, 5.442], [4.319, 6.324, 6.102], [0.441, 3.534, 10.914], [2.573, 5.812, 10.026], [6.858, 4.43, 23.11], [9.445, 2.677, 24.208], [4.195, 9.679, 24.201], [2.631, 4.212, 19.31], [9.448, 9.676, 24.206], [8.298, 0.93, 24.633], [5.449, 6.178, 22.625], [2.727, 6.179, 22.82], [1.611, 4.43, 23.112], [5.523, 6.194, 20.489], [7.031, 6.029, 19.002], [10.373, 2.647, 20.444], [9.444, 6.175, 24.207], [5.489, 4.432, 24.584], [3.814, 9.915, 19.384], [4.247, 4.637, 20.4], [0.239, 7.932, 24.574], [6.737, 7.922, 20.872], [3.245, 4.122, 17.502], [1.612, 7.93, 23.104], [1.817, 2.271, 15.112], [8.297, 4.43, 24.636], [4.638, 6.808, 18.528], [0.238, 4.425, 24.582], [9.445, 4.658, 20.111], [6.659, 2.728, 18.925], [9.635, 6.311, 16.149], [0.297, 9.197, 17.038], [6.887, 9.428, 15.178], [6.86, 7.924, 23.106], [0.22, 0.726, 16.902], [2.724, 2.682, 22.824], [6.215, 0.934, 20.96], [4.179, 7.795, 20.733], [2.504, 7.494, 14.367], [0.2, 2.672, 22.626], [5.474, 2.828, 20.543], [7.979, 6.176, 22.814], [8.874, 4.78, 17.05], [5.446, 2.688, 22.625], [6.862, 0.93, 23.106], [2.724, 9.68, 22.813], [10.412, 9.708, 20.525], [5.488, 0.931, 24.573], [5.44, 9.555, 20.519], [2.431, 0.93, 19.084], [8.298, 7.922, 24.633], [1.284, 4.38, 21.023], [7.974, 2.681, 22.819], [3.048, 7.933, 24.631], [1.267, 0.908, 20.934], [4.195, 2.681, 24.21], [1.273, 2.691, 19.034], [1.609, 0.929, 23.106], [5.978, 4.951, 16.611], [3.048, 0.928, 24.632], [9.697, 8.413, 15.533], [0.197, 9.681, 22.62], [5.489, 7.93, 24.577], [8.101, 8.018, 18.956], [3.443, 3.264, 15.771], [3.048, 4.433, 24.641], [4.197, 6.18, 24.21], [0.235, 6.217, 20.502], [5.447, 9.675, 22.618], [3.719, 2.252, 19.81], [9.179, 0.834, 20.571], [6.676, 4.451, 21.038], [0.204, 6.175, 22.627], [2.315, 8.26, 17.251], [0.238, 0.924, 24.58], [7.971, 9.677, 22.824], [4.866, 7.424, 15.849], [3.226, 4.892, 14.723], [1.398, 7.999, 20.965], [0.728, 5.736, 15.167], [9.396, 7.851, 20.528], [7.294, 1.011, 16.807], [9.936, 7.318, 17.971], [8.174, 8.518, 14.072], [9.253, 9.724, 18.517], [1.671, 9.977, 15.43], [6.925, 1.256, 13.925], [8.189, 6.448, 14.737], [4.485, 10.299, 15.156], [6.811, 9.687, 19.021], [9.169, 2.511, 18.756], [7.683, 5.697, 12.974], [1.251, 9.638, 18.998], [7.966, 0.906, 18.687], [8.034, 4.217, 18.691], [5.808, 6.589, 17.099], [6.545, 4.179, 12.724], [2.8, 1.198, 17.152], [3.334, 8.776, 15.524], [6.184, 0.704, 15.35], [2.769, 8.017, 19.26], [1.832, 6.142, 19.217]]}, "structure_after_r2SCAN": {"cell_angstrom": [10.5, 10.5, 30.0], "elements": "Si O Si O O Si Si O Si O O O O Si O Si O O O O Si O Si O O Si Si Si O O O O Si O O Si O O O Si O O O Si O Si O O O O O O O Si Si O O O O O O O Si Si Si O Si O O Si O O Hf Hf Hf Hf Hf O O O Hf Hf O Hf Hf O O O O O O Hf O O O O O O Hf Hf O Hf O O O O O O Hf O O O Hf O Hf O Hf Hf O O O O O Hf O Hf O O O O O Hf Hf O Hf Hf O O O O O O O O O O O O O O O Sn O O O O O O O Sn O Sn Sn W O O Sn W Sn O", "tags": "11110010100100000000010111100001010100101010001010110011000111111111001122212222211122112112121211111212111212122212112122121212122112212111212211111111111111111111111111", "positions_angstrom": [[7.172, 4.767, 9.201], [4.842, 2.475, 11.996], [0.904, 2.015, 11.111], [10.189, 1.305, 11.893], [0.617, 8.298, 5.85], [5.634, 7.336, 8.531], [5.393, 3.961, 11.619], [6.863, 6.361, 8.981], [9.356, 10.488, 11.421], [8.092, 10.269, 7.927], [0.619, 5.64, 5.986], [4.913, 8.166, 9.745], [3.835, 1.949, 5.36], [0.667, 4.243, 6.816], [4.625, 6.351, 7.705], [8.202, 0.136, 6.332], [4.425, 3.103, 7.602], [7.179, 9.641, 5.52], [0.771, 4.534, 8.415], [8.822, 2.155, 8.561], [4.677, 1.736, 8.44], [5.986, 4.073, 10.089], [8.435, 2.931, 7.194], [2.432, 9.312, 9.838], [9.446, 5.047, 12.491], [3.044, 6.12, 11.554], [3.806, 1.415, 11.32], [1.352, 7.004, 6.446], [7.817, 1.752, 6.209], [5.42, 7.312, 5.359], [9.778, 3.491, 6.494], [10.354, 9.587, 10.477], [3.579, 0.453, 6.003], [7.264, 7.579, 12.514], [2.006, 3.444, 6.384], [3.767, 8.893, 10.663], [9.753, 10.49, 5.852], [1.272, 7.04, 8.08], [3.404, 7.705, 11.713], [5.799, 8.831, 5.925], [4.196, 10.311, 11.421], [2.869, 7.014, 5.898], [2.326, 1.791, 11.895], [7.788, 0.97, 8.975], [6.238, 1.427, 8.764], [0.658, 9.84, 6.348], [8.496, 4.564, 10.108], [2.009, 0.063, 5.793], [0.031, 6.102, 10.31], [0.725, 9.852, 7.957], [8.09, 0.47, 10.487], [7.338, 7.608, 17.069], [3.978, 0.544, 7.581], [3.627, 3.347, 6.206], [2.043, 5.989, 14.268], [1.12, 1.214, 9.705], [5.976, 8.555, 7.518], [4.214, 4.76, 5.607], [7.401, 4.099, 7.717], [1.903, 5.753, 12.652], [8.998, 9.751, 12.784], [3.827, 1.847, 9.777], [9.87, 4.766, 10.963], [1.189, 5.896, 9.207], [1.49, 1.084, 16.044], [4.321, 5.158, 11.789], [1.051, 10.095, 9.497], [5.053, 2.288, 15.645], [4.566, 9.791, 5.442], [4.319, 6.324, 6.102], [0.457, 3.558, 10.923], [2.571, 5.819, 10.031], [6.79, 4.532, 23.127], [9.377, 2.779, 24.226], [4.127, 9.781, 24.218], [2.593, 4.295, 19.318], [9.379, 9.778, 24.223], [8.23, 1.032, 24.651], [5.38, 6.28, 22.642], [2.659, 6.281, 22.838], [1.543, 4.532, 23.13], [5.484, 6.292, 20.495], [7.008, 6.109, 19.02], [10.328, 2.757, 20.454], [9.376, 6.277, 24.225], [5.421, 4.534, 24.602], [3.784, 10.015, 19.402], [4.223, 4.734, 20.385], [0.17, 8.034, 24.592], [6.681, 8.022, 20.898], [3.197, 4.191, 17.518], [1.543, 8.032, 23.122], [1.754, 2.341, 15.105], [8.229, 4.532, 24.654], [4.642, 6.931, 18.55], [0.17, 4.527, 24.599], [9.409, 4.755, 20.097], [6.621, 2.804, 18.93], [9.592, 6.374, 16.127], [0.25, 9.268, 17.035], [6.831, 9.475, 15.137], [6.792, 8.026, 23.123], [0.119, 0.789, 16.869], [2.656, 2.784, 22.842], [6.167, 1.032, 20.996], [4.129, 7.892, 20.747], [2.449, 7.55, 14.37], [0.132, 2.774, 22.644], [5.435, 2.923, 20.55], [7.911, 6.278, 22.832], [8.847, 4.852, 17.047], [5.377, 2.79, 22.642], [6.793, 1.032, 23.124], [2.656, 9.782, 22.83], [10.366, 9.807, 20.536], [5.419, 1.033, 24.59], [5.412, 9.66, 20.53], [2.39, 1.029, 19.108], [8.23, 8.024, 24.651], [1.231, 4.477, 21.038], [7.906, 2.783, 22.837], [2.98, 8.035, 24.649], [1.222, 0.999, 20.95], [4.127, 2.783, 24.228], [1.219, 2.778, 19.052], [1.541, 1.031, 23.124], [5.95, 4.996, 16.681], [2.98, 1.03, 24.649], [9.65, 8.473, 15.54], [0.129, 9.783, 22.638], [5.42, 8.032, 24.595], [8.07, 8.098, 18.945], [3.387, 3.308, 15.79], [2.979, 4.535, 24.659], [4.128, 6.282, 24.228], [0.195, 6.313, 20.506], [5.379, 9.777, 22.635], [3.672, 2.355, 19.831], [9.138, 0.934, 20.569], [6.632, 4.544, 21.056], [0.136, 6.277, 22.645], [2.288, 8.333, 17.276], [0.17, 1.026, 24.598], [7.903, 9.779, 22.841], [4.798, 7.449, 15.849], [3.191, 4.954, 14.765], [1.356, 8.1, 20.983], [0.683, 5.793, 15.154], [9.359, 7.947, 20.524], [7.268, 1.07, 16.793], [9.896, 7.4, 17.971], [8.143, 8.57, 14.05], [9.214, 9.811, 18.52], [1.631, 10.041, 15.466], [6.871, 1.338, 13.922], [8.145, 6.494, 14.721], [4.437, 10.34, 15.2], [6.793, 9.789, 19.045], [9.13, 2.606, 18.757], [7.694, 5.74, 12.93], [1.212, 9.727, 19.01], [7.948, 0.995, 18.657], [7.987, 4.303, 18.676], [5.772, 6.657, 17.097], [6.539, 4.228, 12.736], [2.694, 1.293, 17.172], [3.278, 8.826, 15.524], [6.148, 0.759, 15.339], [2.735, 8.118, 19.275], [1.813, 6.243, 19.247]]}, "run_times": ["melt and quench of 2 cells with the learned potential PET-MAD, 64 runs (170 atoms): 2,104 to 5,144 s each on 4 vCPUs (AMD EPYC, Intel Xeon).", "r²SCAN relaxation, 128 runs (170 atoms): 124 to 938 s each on 16 vCPUs (AMD EPYC, Intel Xeon).", "HSE06 single point, 3 runs (170 atoms): 432 to 1,078 s each on 16 vCPUs (AMD EPYC, Intel Xeon)."]}